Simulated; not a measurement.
{"material": "amorphous SiO₂/largely crystalline HfO₂ with an oxide layer of 75% Y and 25% W", "family": "dipole layers between amorphous silica and largely crystalline hafnia", "design": {"dopant": "Y", "codopant": "W", "share": 25}, "added_cations_1e14_per_cm2": {"W": 1.81, "Y": 5.44}, "method": "Learned potentials made this structure. NEP89 quenched the two films, and PET-MAD relaxed them, and then, with every mass set to 25 u, melted the middle of the stack at 5000 K, held it at 3200 K for 4.5 ps, cooled it to 1400 K in 9 ps and then to 100 K, and relaxed it. r²SCAN at 500 eV (PAW, Γ point, dipole correction) then relaxed it for up to 12 steps, towards 0.12 eV/Å. Atoms tagged 0 stayed where the potentials put them, and those tagged 2 moved as one body. The undoped stacks' and crystalline oxides' values were calculated beforehand in the DFT code, with the same PAW files. A threshold shift is the vacuum step of a blank, which is the same stack with a layer of HfO₂, less this stack's.", "check_against_measurements": "This method missed its check: for six elements, differences between mean shifts were 0.32 V off, where 0.25 was allowed and predicting no change gives 0.44. That supports a large change's direction, and not its size. The other quantities are unchecked. No measured shift was compared for W. Measured with Y alone, in other stacks: −0.14 V for 0.1 nm of its oxide, and −0.22 V for 0.7 nm (Zheng et al., IEEE Transactions on Electron Devices, 2022).", "limits": "There is no silicon channel, gate metal or fixed charge, and the layer was put at the interface by hand. The potentials have no explicit long-range electrostatics. PET-MAD's energies favour large dipoles more than r²SCAN's do, so it probably exaggerates differences between layers. The slab's free faces can set its gap. The melt's height is fixed by an assumed volume for each oxide, which the added thickness mostly repeats.", "note": "This is one small glass. Its step scatters from glass to glass by 0.6 to 1.2 V, depending on the layer, so only the mean of many is a prediction. A state's shares are as the DFT code divides it among the atoms, and another division would give other shares.", "zero_of_the_shifts": "The blank only adds HfO₂ to HfO₂, which should shift nothing, yet its vacuum step lies 0.26 ± 0.05 V from that of the stack with no layer, for an unknown cause. So the zero of these shifts is unsure by about that much, and those from the blank were mostly more negative than the measured ones.", "threshold_shift_of_all_cells_V": {"mean": -0.401, "standard_error": 0.072, "cells": 128, "mean_from_the_stack_with_no_layer": -0.137}, "r2SCAN": {"vacuum_step_hafnia_less_silica_eV": -2.702, "slab_gap_eV": 3.372, "highest_filled_state_shares": {"Si": 0.03, "O": 0.95, "Hf": 0.0, "Y": 0.02, "W": 0.0}, "lowest_empty_state_shares": {"Si": 0.01, "O": 0.37, "Hf": 0.03, "Y": 0.05, "W": 0.54}, "threshold_shift_V": 1.306, "largest_force_left_eV_per_angstrom": 0.107, "dopants": {"W": {"effective_coordination_number": 4.41, "oxygen_bond_angstrom": 1.823, "share_of_its_oxygens_on_Si": 0.11, "share_of_its_oxygens_on_Hf": 0.11}, "Y": {"effective_coordination_number": 5.12, "oxygen_bond_angstrom": 2.253, "share_of_its_oxygens_on_Si": 0.46, "share_of_its_oxygens_on_Hf": 0.36}}, "Si_O_Si_bridges": 40, "oxygens_on_one_Si": 16, "O_O_bonds": 0}, "structure_from_the_learned_potentials": {"cell_angstrom": [10.5, 10.5, 29.0], "elements": "Si O O Si O O O O O O O O O O Si O O O O Si O Si O Si O O O Si O O Si O Si Si O O O O O Si O O Si Si Si Si Si O O O O O O Si Si O O O Si Si Si Si O O O O O O Si Si O O O O Hf O O Hf Hf O O Hf O O O O O Hf Hf O O Hf Hf O O Hf O O O O O Hf O O O Hf Hf Hf O O Hf O O O Hf O O O O O O O O Hf O Hf Hf Hf Hf O O O O O O O O Hf Hf Hf Hf O O O Y O O W O O O O O O Y O O Y Y O Y O W O Y O O", "tags": "10011111001101001000000010101101100110010001010000011001001111001111100122122122222111111222112121112121222112121222112211221121211122121222111111111111111111111111111", "positions_angstrom": [[5.673, 5.395, 9.804], [6.033, 1.217, 6.199], [3.886, 8.082, 8.515], [3.5, 4.326, 11.767], [9.724, 8.451, 11.931], [10.24, 5.44, 11.932], [10.115, 0.886, 9.494], [4.56, 4.439, 10.56], [4.447, 2.524, 7.926], [1.002, 2.716, 5.162], [3.172, 2.809, 12.196], [8.4, 10.361, 13.027], [8.086, 0.843, 7.885], [1.617, 7.908, 9.736], [3.244, 1.565, 8.455], [6.092, 9.52, 7.731], [1.246, 0.861, 11.955], [9.304, 9.105, 7.934], [6.905, 5.936, 5.928], [1.547, 9.244, 5.766], [5.449, 5.414, 8.178], [9.769, 4.477, 8.395], [0.288, 3.91, 7.295], [2.596, 6.413, 5.889], [5.327, 9.474, 10.231], [10.462, 9.365, 5.487], [8.225, 9.904, 10.27], [6.982, 0.121, 6.901], [1.128, 6.36, 14.542], [3.844, 5.029, 13.197], [2.14, 1.703, 5.777], [0.726, 3.124, 10.574], [0.758, 0.947, 16.748], [4.805, 9.402, 8.702], [7.857, 9.764, 5.833], [9.055, 3.269, 9.184], [0.858, 1.534, 15.299], [8.753, 5.523, 7.705], [1.642, 5.239, 5.291], [8.374, 9.24, 11.757], [5.622, 3.816, 6.026], [9.032, 7.354, 5.87], [8.516, 5.862, 6.141], [2.733, 1.338, 11.634], [4.952, 2.414, 6.375], [7.647, 0.342, 14.422], [9.152, 8.893, 6.298], [4.192, 6.049, 5.87], [2.104, 0.169, 5.225], [2.278, 7.878, 5.184], [9.487, 4.816, 5.28], [2.955, 1.601, 10.034], [8.346, 1.778, 14.673], [5.515, 5.344, 6.542], [2.284, 7.912, 8.266], [4.466, 8.242, 12.403], [2.138, 6.531, 7.444], [2.01, 1.713, 7.413], [8.963, 10.39, 8.903], [3.566, 9.304, 13.249], [0.696, 4.722, 10.822], [9.847, 2.301, 10.238], [3.814, 0.082, 8.293], [1.738, 9.137, 7.37], [0.172, 5.355, 9.432], [7.029, 8.358, 11.96], [7.114, 4.938, 10.305], [4.051, 9.127, 14.834], [5.579, 8.232, 11.242], [0.465, 4.179, 5.704], [3.65, 2.209, 5.428], [5.436, 6.881, 10.408], [7.206, 10.151, 23.771], [1.958, 3.14, 23.789], [5.842, 9.079, 15.894], [1.958, 10.144, 23.777], [4.401, 6.637, 23.838], [7.808, 8.424, 19.823], [5.83, 3.14, 22.297], [9.645, 3.144, 23.835], [7.205, 3.147, 23.765], [0.585, 10.145, 22.305], [9.647, 6.647, 23.829], [3.315, 3.446, 19.29], [3.125, 9.69, 19.629], [5.995, 3.217, 20.204], [4.373, 3.188, 15.478], [6.676, 1.339, 19.57], [2.302, 5.087, 19.752], [1.958, 6.647, 23.787], [4.401, 3.135, 23.833], [0.587, 3.146, 22.314], [7.457, 4.66, 19.692], [5.99, 9.854, 20.128], [9.97, 4.895, 22.019], [1.467, 8.46, 19.531], [1.994, 8.392, 21.825], [10.338, 4.226, 15.974], [8.361, 0.053, 19.552], [6.83, 2.122, 17.703], [7.242, 8.394, 21.82], [4.653, 8.349, 19.317], [9.969, 8.396, 22.013], [0.723, 6.625, 20.214], [1.997, 4.897, 21.832], [8.5, 8.395, 23.402], [3.25, 1.387, 23.41], [9.927, 1.487, 19.619], [7.197, 8.345, 17.852], [7.244, 4.902, 21.816], [2.784, 1.375, 19.622], [4.401, 10.137, 23.835], [1.91, 1.211, 17.873], [9.647, 10.145, 23.828], [8.497, 1.395, 23.399], [7.241, 1.396, 21.813], [6.059, 5.215, 18.315], [0.681, 10.347, 20.163], [9.969, 1.398, 22.015], [4.714, 1.388, 22.014], [3.223, 6.92, 19.586], [8.576, 4.851, 17.861], [4.719, 4.891, 22.022], [3.25, 8.387, 23.411], [1.065, 4.905, 18.299], [10.14, 6.232, 18.364], [8.497, 4.895, 23.402], [7.178, 6.207, 16.871], [5.831, 10.141, 22.303], [0.827, 2.828, 20.203], [8.459, 2.829, 19.752], [6.54, 7.381, 15.385], [1.994, 1.4, 21.825], [4.718, 8.389, 22.02], [9.193, 7.006, 16.614], [7.207, 6.646, 23.781], [9.015, 2.369, 11.637], [0.588, 6.646, 22.31], [5.836, 6.641, 22.308], [3.253, 4.888, 23.415], [9.282, 8.927, 17.006], [8.03, 9.856, 15.728], [8.542, 6.436, 19.786], [9.894, 1.517, 17.564], [4.951, 3.29, 17.762], [4.514, 8.479, 17.342], [0.577, 3.544, 13.472], [5.017, 4.601, 14.646], [6.243, 4.195, 13.35], [6.61, 4.551, 15.877], [8.75, 5.258, 14.073], [6.076, 0.127, 14.519], [2.186, 5.212, 11.26], [4.659, 1.323, 18.912], [1.084, 7.548, 11.753], [2.1, 8.632, 13.406], [0.474, 9.836, 16.579], [8.468, 2.999, 16.511], [8.043, 4.388, 12.076], [3.654, 0.227, 12.454], [2.617, 7.592, 15.745], [4.214, 5.978, 15.583], [10.489, 4.955, 14.374], [1.342, 7.588, 17.686], [10.358, 1.453, 13.38], [9.763, 8.427, 18.918], [6.04, 7.096, 20.167]]}, "structure_after_r2SCAN": {"cell_angstrom": [10.5, 10.5, 29.0], "elements": "Si O O Si O O O O O O O O O O Si O O O O Si O Si O Si O O O Si O O Si O Si Si O O O O O Si O O Si Si Si Si Si O O O O O O Si Si O O O Si Si Si Si O O O O O O Si Si O O O O Hf O O Hf Hf O O Hf O O O O O Hf Hf O O Hf Hf O O Hf O O O O O Hf O O O Hf Hf Hf O O Hf O O O Hf O O O O O O O O Hf O Hf Hf Hf Hf O O O O O O O O Hf Hf Hf Hf O O O Y O O W O O O O O O Y O O Y Y O Y O W O Y O O", "tags": "10011111001101001000000010101101100110010001010000011001001111001111100122122122222111111222112121112121222112121222112211221121211122121222111111111111111111111111111", "positions_angstrom": [[5.622, 5.377, 9.79], [6.033, 1.217, 6.199], [3.886, 8.082, 8.515], [3.388, 4.425, 11.729], [9.687, 8.354, 11.877], [10.008, 5.278, 11.957], [10.153, 0.849, 9.43], [4.365, 4.572, 10.475], [4.447, 2.524, 7.926], [1.002, 2.716, 5.162], [3.164, 2.894, 12.186], [8.474, 10.339, 12.96], [8.086, 0.843, 7.885], [1.616, 7.916, 9.729], [3.244, 1.565, 8.455], [6.092, 9.52, 7.731], [1.297, 0.868, 11.857], [9.304, 9.105, 7.934], [6.905, 5.936, 5.928], [1.547, 9.244, 5.766], [5.449, 5.414, 8.178], [9.769, 4.477, 8.395], [0.288, 3.91, 7.295], [2.596, 6.413, 5.889], [5.343, 9.488, 10.22], [10.462, 9.365, 5.487], [8.232, 9.898, 10.251], [6.982, 0.121, 6.901], [1.02, 6.426, 14.174], [3.741, 5.224, 13.101], [2.14, 1.703, 5.777], [0.692, 3.109, 10.527], [0.735, 1.167, 16.523], [4.805, 9.402, 8.702], [7.857, 9.764, 5.833], [9.044, 3.244, 9.137], [1.024, 1.621, 15.061], [8.753, 5.523, 7.705], [1.642, 5.239, 5.291], [8.374, 9.206, 11.716], [5.622, 3.816, 6.026], [9.032, 7.354, 5.87], [8.516, 5.862, 6.141], [2.766, 1.422, 11.591], [4.952, 2.414, 6.375], [7.602, 0.457, 14.219], [9.152, 8.893, 6.298], [4.192, 6.049, 5.87], [2.104, 0.169, 5.225], [2.278, 7.878, 5.184], [9.487, 4.816, 5.28], [2.983, 1.702, 10.015], [8.303, 1.899, 14.394], [5.515, 5.344, 6.542], [2.284, 7.912, 8.266], [4.389, 8.255, 12.304], [2.138, 6.531, 7.444], [2.01, 1.713, 7.413], [8.963, 10.379, 8.881], [3.545, 9.389, 13.114], [0.553, 4.682, 10.85], [9.844, 2.257, 10.154], [3.814, 0.082, 8.293], [1.738, 9.137, 7.37], [0.089, 5.371, 9.476], [6.995, 8.407, 11.993], [6.975, 4.732, 10.326], [4.002, 9.225, 14.691], [5.584, 8.24, 11.215], [0.465, 4.179, 5.704], [3.65, 2.209, 5.428], [5.55, 6.882, 10.393], [7.2, 10.334, 23.493], [1.953, 3.322, 23.51], [5.794, 9.235, 15.676], [1.953, 10.327, 23.498], [4.396, 6.82, 23.559], [7.816, 8.572, 19.574], [5.825, 3.323, 22.018], [9.64, 3.326, 23.556], [7.2, 3.33, 23.486], [0.58, 10.328, 22.026], [9.642, 6.83, 23.55], [3.32, 3.635, 19.093], [3.107, 9.896, 19.4], [6.009, 3.386, 19.93], [4.205, 3.277, 15.377], [6.709, 1.518, 19.256], [2.302, 5.284, 19.485], [1.952, 6.83, 23.508], [4.396, 3.317, 23.554], [0.582, 3.329, 22.035], [7.501, 4.799, 19.426], [6.013, 10.044, 19.866], [9.965, 5.077, 21.741], [1.456, 8.649, 19.247], [1.989, 8.575, 21.546], [10.544, 4.275, 15.788], [8.383, 0.217, 19.13], [6.866, 2.368, 17.432], [7.237, 8.577, 21.541], [4.639, 8.55, 19.113], [9.963, 8.579, 21.735], [0.718, 6.808, 19.941], [1.992, 5.08, 21.553], [8.495, 8.578, 23.123], [3.244, 1.57, 23.131], [9.974, 1.682, 19.262], [7.192, 8.445, 17.632], [7.238, 5.085, 21.537], [2.812, 1.566, 19.401], [4.396, 10.32, 23.557], [1.807, 1.403, 17.733], [9.642, 10.328, 23.549], [8.492, 1.578, 23.12], [7.236, 1.578, 21.535], [6.08, 5.418, 18.137], [0.642, 10.513, 19.904], [9.964, 1.581, 21.736], [4.709, 1.571, 21.735], [3.193, 7.128, 19.324], [8.576, 5.035, 17.569], [4.714, 5.074, 21.744], [3.244, 8.57, 23.132], [1.072, 5.089, 18.042], [10.141, 6.407, 18.084], [8.492, 5.077, 23.123], [7.146, 6.416, 16.662], [5.826, 10.323, 22.024], [0.82, 3.029, 19.943], [8.483, 2.971, 19.521], [6.468, 7.529, 15.162], [1.988, 1.582, 21.547], [4.712, 8.571, 21.741], [9.169, 7.207, 16.348], [7.202, 6.829, 23.502], [9.012, 2.251, 11.548], [0.583, 6.828, 22.032], [5.831, 6.824, 22.029], [3.248, 5.071, 23.137], [9.215, 9.12, 16.812], [7.913, 10.062, 15.6], [8.543, 6.588, 19.531], [9.87, 1.837, 17.223], [4.967, 3.507, 17.565], [4.539, 8.692, 17.17], [0.704, 3.517, 13.317], [4.868, 4.674, 14.541], [6.037, 4.104, 13.268], [6.43, 4.744, 15.731], [8.665, 4.826, 14.153], [6.035, 0.225, 14.219], [2.005, 5.248, 11.306], [4.672, 1.51, 18.643], [1.088, 7.542, 11.716], [2.059, 8.758, 13.297], [0.376, 10.066, 16.434], [8.424, 3.302, 16.103], [7.882, 4.128, 12.072], [3.71, 0.311, 12.36], [2.512, 7.654, 15.454], [4.06, 6.066, 15.501], [10.502, 4.903, 14.145], [1.303, 7.757, 17.401], [10.393, 1.41, 13.248], [9.761, 8.564, 18.684], [6.03, 7.287, 19.929]]}, "run_times": ["melt and quench of 2 cells with the learned potential PET-MAD, 64 runs (167 atoms): 2,083 to 6,681 s each on 4 vCPUs (AMD EPYC, Intel Xeon).", "r²SCAN relaxation, 128 runs (167 atoms): 107 to 625 s each on 16 vCPUs (AMD EPYC, Intel Xeon).", "HSE06 single point, 4 runs (167 atoms): 434 to 575 s each on 16 vCPUs (AMD EPYC)."]}